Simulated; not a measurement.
{"material": "amorphous Al₂Si₂O₇ on GaAs", "family": "amorphous oxides melted in DFT on cubic channels", "design": {"channel": "GaAs", "host": "Al", "guest": "Si", "share": 0.5, "nitrogen": 0}, "what": "band alignment of amorphous Al₂Si₂O₇ and GaAs(001), as the mean of 4 stacks", "method": "A stack is periodic, with two abrupt interfaces on GaAs(001), and has no native oxide, interlayer, hydrogen or fixed charge. Both of the channel's faces end in Ga. The insulator has just enough extra anions to take the electrons of the faces' cut bonds. The insulator was first melted and quenched between the faces by the learned potential PET-MAD. It was melted again by Langevin dynamics in r²SCAN (420 eV, Γ point, steps of 3 fs, every mass set to 25 u), for 3.6 ps at 4500 K, and cooled over 8.1 ps. The channel was held as the potential had left it, and its outer three planes were freed below 1100 K. Then r²SCAN relaxed it for up to about eight steps at one k-point, with the channel's inner planes held, and lined up the two sides by the potentials at their atoms. The insulator's edges are medians over 6 cells of the glass alone, which PET-MAD quenched and r²SCAN relaxed. They are from PBE0 with 1/ε∞ of exact exchange, in one snapshot of PET-MAD's zero-point and 300 K vibrations. The channel's edges are HSE06's at r²SCAN's lattice, with the valence edge raised as spin–orbit coupling raises r²SCAN's. The code is our DFT code, but for the channel's lattice and spin–orbit shift and the glass's ε∞, which are VASP's. The optical permittivity is from r²SCAN in VASP.", "check_against_measurements": {"summary": "This method failed its check, on eight pairs whose measured values were already known, all by internal photoemission in one group. The insulator's conduction edge over the channel's valence edge was 0.46 eV off about its mean miss (root mean square), where 0.35 was asked. The same stacks gave about 0.6 without the DFT melt, and one value for every pair would give 0.22. The edge lay 0.4 eV too low on silicon, on average, with ZrO₂'s 0.9 eV too low, and 0.4 eV too high on Ge and GaAs. Barriers for holes weren't scored. The channel's gap, which the barrier for electrons subtracts, is unchecked, as are the density, the permittivity and the bonds.", "properties": {}}, "caveats": ["The channel's faces keep much of the shape that the potential gave them. In trials, about three quarters of silicon's bonds to the insulator outlasted the DFT melt, and a third of Ge's and GaAs's. A silica-rich glass may melt only in part, as half or more of a silica layer's bonds outlasted it too.", "A stack has a gap if r²SCAN gives it over 0.3 eV at its one k-point. The others are averaged in, and the mean is unsound if they are the majority.", "By our own rule, a cell is partly crystallised if its cations' strongest Bragg peak is over half a perfect crystal's. Glassy ones have 0.15 to 0.4 of it, and some lie between.", "The hybrid's gaps of these glasses can miss those of real films by about 2 eV either way. Silica's is 9.9 eV against a measured 8.9 (Afanas'ev and Stesmans, 2000)."], "against_photoemission": "This very pair wasn't compared. In the check's Al₂O₃ on GaAs, the insulator's conduction edge over the channel's valence edge is 0.31 eV above one group's measured value, and the barrier for holes is 0.88 eV above what follows from that group's gap of the insulator. In the check's AlLaO₃ on GaAs, without the DFT melt, the insulator's conduction edge over the channel's valence edge is 0.48 eV above one group's measured value, and the barrier for holes is 0.13 eV below what follows from that group's gap of the insulator. This design may miss by another amount.", "percent_of_stacks_with_a_gap": 100.0, "channel_gap_ev": 1.231, "values": {"electron_barrier_ev": 3.251, "hole_barrier_ev": 4.072, "insulator_gap_ev": 8.555, "density_g_cm3": 2.375, "optical_permittivity": 2.264}, "standard_errors_of_sampling": {"electron_barrier_ev": 0.192, "hole_barrier_ev": 0.196, "insulator_gap_ev": 0.087, "density_g_cm3": 0.045, "optical_permittivity": 0.028}, "standard_deviation_between_stacks_ev": 0.377, "with_the_glass_edges_from": {"r2scan": {"electron_barrier_ev": 2.146, "hole_barrier_ev": 1.599}, "hse06": {"electron_barrier_ev": 2.383, "hole_barrier_ev": 2.468}, "dielectric_dependent_pbe0_at_rest": {"electron_barrier_ev": 3.375, "hole_barrier_ev": 4.172}}, "partly_crystallised_but_counted_with_the_rest": {"stacks": "0 of 4", "cells_of_the_glass": "0 of 6"}, "without_the_dft_melt": {"electron_barrier_ev": 3.583, "hole_barrier_ev": 3.741}, "definitions": "The barrier for holes is the channel's valence edge less the insulator's, and that for electrons is the insulator's conduction edge less the channel's. By our own rule, the glass's valence edge passes over one filled level for every 20 anions, which in oxides usually puts it 0.2 to 0.7 eV under the highest, and with nitrogen can put it further. Its conduction edge passes over up to as many empty levels that are spread over fewer than ten atoms.", "run_times": ["r²SCAN and HSE06 on the channel's crystal in our DFT code (8 atoms): 46 s on 16 vCPUs (Intel Xeon).", "melt, quench and vibrations of the glass with PET-MAD, 6 runs (121 atoms): 1,973 to 2,787 s each on 4 vCPUs (AMD EPYC).", "r²SCAN relaxation of the glass in our DFT code, 6 runs (121 atoms): 88 to 274 s each on 16 vCPUs (AMD EPYC).", "levels of the glass in our DFT code, once with HSE06 and twice with dielectric-dependent PBE0, 6 runs (121 atoms): 221 to 248 s each on 16 vCPUs (AMD EPYC).", "melt and quench of the insulator on the channel with PET-MAD, 4 runs (254 atoms): 781 to 1,209 s each on 16 vCPUs (AMD EPYC, Intel Xeon).", "r²SCAN dynamics of the stack in our DFT code, 156 runs (254 atoms): 818 to 4,839 s each on 16 vCPUs (AMD EPYC, Intel Xeon).", "r²SCAN relaxation of the stack in our DFT code, 8 runs (254 atoms): 208 to 710 s each on 16 vCPUs (AMD EPYC, Intel Xeon)."]}